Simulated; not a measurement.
{"property": "core-level binding energies and their shifts (XPS)", "surface": "bare Ta(110)", "species": "WCl5 (tungsten pentachloride), after a reaction on the surface. It is split into ClW (bonded to the surface's Ta) and 4 × Cl (bonded to the surface's Ta). Within the adsorbate 4 W–Cl bonds opened.", "structure_from": "r²SCAN+rVV10 in our DFT code relaxed it, after a search with a learned potential. That search was for the whole adsorbate and met this product on the way, so other products may lie lower, and the barrier to it wasn't calculated. In that functional it lies at -10.18 eV from the clean slab and the free adsorbate.", "series": ["Core levels of the products of the adsorption of compounds of W on bare Ta(110), changing the ligands", "Core levels of the products of the adsorption of the compounds MCl5 on bare Ta(110), changing the central atom M", "Core levels of the products of the adsorption of WCl5 on the close-packed faces of bare metals, changing the metal"], "slab": "The slab was cut from the bulk crystal, with 4 atomic layers. The lowest 2 are held at the bulk's places. Here its cell has 64 Ta, W and 5 Cl in all, on 1.23 nm², which makes 0.81 of the added species per nm².", "definition": "A binding energy is the energy that takes one electron out of that atom's core shell, with the other electrons relaxed and the nuclei held, as in the main line of an X-ray photoelectron spectrum (XPS). It counts from the Fermi level. For a shift from a gas, the clean face's work function is added. A shift is this line less the other, so that a positive one is a higher binding energy. Its initial-state part is the change in the depth of the shell's Kohn–Sham level without a hole, and its final-state part is the rest, which is negative where the hole is better screened. Satellites, multiplets and vibrations are left out.", "method": "Plane-wave PAW DFT in VASP 6.6.1, in r²SCAN, RPBE and PBEsol, all on that one structure, with a cutoff of 450 eV, real-space projectors, Gaussian smearing of 0.15 eV, a shifted 3×3 mesh, and the Coulomb kernel cut off across the vacuum. The PAW files are Ta_pv, W_sv_GW and Cl_GW. Each energy is the difference of two self-consistent total energies, with and without the hole (ΔSCF). The hole is spherical and has no spin, and the rest of the core is frozen. The runs have no spin. The electron goes to the Fermi level. Our own classical correction, for a charge and its mirror image with the calculated dipole, takes out the repulsion of the hole's periodic images. Charges are Bader's, from critic2, and count the hole's own. They're only a rough guide to a shift, since a hole makes its atom's basin swell, and the border between two atoms of one element moves easily. So a species' gain of Bader electrons overstates what the hole draws from the slab, most of all where its atom is bonded to the surface. A bond here is a distance within about 0.4 Å of the sum of two covalent radii.", "scale": "The calculation gives only differences, so each functional is made to match one measured line of each element, which no shift depends on: W 4f7/2 at 31.4 eV from the Fermi level in tungsten (as given by the X-Ray Data Booklet); Cl 2p3/2 at 207.39 eV in HCl gas (as given by Beach, 1985); Ta 4f7/2 at 21.6 eV from the Fermi level in tantalum (as given by the X-Ray Data Booklet).", "known_errors": "Our lab check was on faces of metals, clean and with atoms or small molecules. r²SCAN missed 19 measured shifts of the substrate's own top atoms by 0.07 eV on average, or 20% of their mean size (RPBE by 0.06 eV and PBEsol by 0.06 eV), and by 0.1 at most, and had the right sign in 15 of the 15 of 0.2 eV or more. It missed 34 binding energies by 0.20 eV on average, or 0.05% (RPBE by 0.26 eV and PBEsol by 0.27 eV), and by 0.7 at most. In a change of those from one species or surface to another it missed by 0.29 eV, or 23% of the changes' mean size. That met our own marks. It had no case like this one, with such a species on this sort of substrate, so these values' errors may be larger. A transition metal's own line in a compound is less sure: r²SCAN missed 6 measured shifts of Ti, Cr, Fe and Co between gases by 0.45 eV on average, or 18% (HSE06 by 0.30 eV). The scale of W is set in a metallic crystal, and carries over to other materials less well. On such scales r²SCAN's binding energies of gases were off from measurements by -0.1 to +0.1 eV for Sn, -1.2 to -0.3 eV for Ti, -1.1 to -0.3 eV for Cr, +0.3 to +0.4 eV for Fe and +0.2 to +0.9 eV for Co (at most 0.3%), and no other element was tested. A distance between such a line and another element's has that error too, and shifts between like compounds should be surer. On the molecules by which we chose the PAW files, r²SCAN's shifts differed on average from those of all-electron PySCF, whose whole core relaxes, by 0.07 eV for W (1%; 4 molecules; 0.03 eV in the final-state part alone), 0.09 eV for Cl (3%; 7 molecules; 0.03 eV in the final-state part alone) and 0.19 eV for Ta (6%; 3 molecules; 0.07 eV in the final-state part alone). In tests on Al, Cu or Ru, a line moved by 0.02 eV on average and 0.07 at most with the holes twice as far apart, at the same coverage (6 holes, in PBEsol); by 0.01 eV on average and 0.02 at most with a finer k-mesh (6 holes, in PBEsol); by 0.04 eV on average and 0.14 at most with a cutoff of 600 eV and exact projectors (6 holes, in r²SCAN). At the top of a tall species the holes' distance moved one by 0.11 eV. No thicker slab of a metal was tested. No shift of a surface species from a free molecule was checked against measurements, and such a one also has the error of the face's vacuum level. The lines are for this coverage, and include the field of the species in the other cells. In three PBEsol tests outside metals, a quarter of the coverage moved a line by 0.14 to 0.37 eV, or 14 to 27% of the species' change to the vacuum level. A line also depends on its structure: bonds 0.02 Å shorter moved one molecule's Hf 4f by 0.22 eV.", "not_calculated": "The lines of 1 further sort of atom in or beside the species.", "substrate": {"about": "Its own lines are of a hole in a supercell of 64 atoms of the bulk crystal, at the slab's calculated lattice. The scales' crystals have lattices of their own, so even a pure metal's line can differ a little from the one that sets its scale.", "binding_energy_eV": {"Ta 4f7/2": {"r²SCAN": 21.57, "RPBE": 21.57, "PBEsol": 21.57}}, "clean_face's_work_function_eV": {"r²SCAN": 4.89, "RPBE": 4.66, "PBEsol": 4.88}, "work_function_with_the_species_in_r²SCAN_eV": 4.93}, "lines": [{"line": "W 4f7/2", "atom": "W1", "which_is": "W in ClW, bonded to Cl, and to 4 Ta of the surface", "atoms_like_it_with_itself": 1, "bond_lengths_ang": {"Cl": [2.28], "surface Ta": [2.52, 2.57, 2.7, 2.72]}, "height_over_the_clean_face's_outermost_heavy_atom_ang": 1.6, "binding_energy_eV": {"r²SCAN": 30.46, "RPBE": 30.53, "PBEsol": 30.57}, "shifts": [{"from": "free WF6's W bonded to 6 F", "eV": {"r²SCAN": -10.53, "RPBE": -9.99, "PBEsol": -9.73}, "initial-state_part_in_r²SCAN_eV": -6.21, "final-state_part_in_r²SCAN_eV": -4.32}], "in_r²SCAN": {"bader_charge_without_and_with_the_hole_e": [-0.06, -0.5], "species'_gain_of_bader_electrons_with_the_hole": 1.38, "correction_for_the_hole's_images_already_included_eV": 0.0}}, {"line": "Cl 2p3/2", "atom": "Cl2", "which_is": "Cl, bonded to 4 Ta of the surface", "atoms_like_it_with_itself": 1, "bond_lengths_ang": {"surface Ta": [2.51, 2.52, 2.89, 2.93]}, "height_over_the_clean_face's_outermost_heavy_atom_ang": 1.9, "binding_energy_eV": {"r²SCAN": 199.89, "RPBE": 199.91, "PBEsol": 199.93}, "shifts": [{"from": "free HCl's Cl bonded to H", "eV": {"r²SCAN": -2.61, "RPBE": -2.82, "PBEsol": -2.58}, "initial-state_part_in_r²SCAN_eV": 1.65, "final-state_part_in_r²SCAN_eV": -4.26}], "in_r²SCAN": {"bader_charge_without_and_with_the_hole_e": [-0.71, -0.16], "species'_gain_of_bader_electrons_with_the_hole": 0.49, "correction_for_the_hole's_images_already_included_eV": 0.0}}, {"line": "Cl 2p3/2", "atom": "Cl3", "which_is": "Cl, bonded to 3 Ta of the surface", "atoms_like_it_with_itself": 3, "bond_lengths_ang": {"surface Ta": [2.52, 2.58, 2.6]}, "height_over_the_clean_face's_outermost_heavy_atom_ang": 2.0, "binding_energy_eV": {"r²SCAN": 199.58, "RPBE": 199.62, "PBEsol": 199.65}, "shifts": [{"from": "free HCl's Cl bonded to H", "eV": {"r²SCAN": -2.92, "RPBE": -3.11, "PBEsol": -2.86}, "initial-state_part_in_r²SCAN_eV": 1.3, "final-state_part_in_r²SCAN_eV": -4.22}], "in_r²SCAN": {"bader_charge_without_and_with_the_hole_e": [-0.7, -0.14], "species'_gain_of_bader_electrons_with_the_hole": 0.55, "correction_for_the_hole's_images_already_included_eV": 0.0}}, {"line": "Cl 2p3/2", "atom": "Cl4", "which_is": "Cl in ClW, bonded to W", "atoms_like_it_with_itself": 1, "bond_lengths_ang": {"W": [2.28]}, "height_over_the_clean_face's_outermost_heavy_atom_ang": 3.9, "binding_energy_eV": {"r²SCAN": 198.21, "RPBE": 198.29, "PBEsol": 198.29}, "shifts": [{"from": "free HCl's Cl bonded to H", "eV": {"r²SCAN": -4.29, "RPBE": -4.44, "PBEsol": -4.22}, "initial-state_part_in_r²SCAN_eV": -0.52, "final-state_part_in_r²SCAN_eV": -3.77}], "in_r²SCAN": {"bader_charge_without_and_with_the_hole_e": [-0.59, 0.0], "species'_gain_of_bader_electrons_with_the_hole": 0.9, "correction_for_the_hole's_images_already_included_eV": -0.07}}, {"line": "Ta 4f7/2", "atom": "Ta5", "which_is": "surface Ta bonded to 10 Ta, and to 2 Cl and W of the species", "atoms_like_it_with_itself": 1, "bond_lengths_ang": {"Ta": "2.91 to 3.45", "species Cl": [2.6, 2.64], "species W": [2.72]}, "height_over_the_clean_face's_outermost_heavy_atom_ang": 0.2, "binding_energy_eV": {"r²SCAN": 22.49, "RPBE": 22.43, "PBEsol": 22.42}, "shifts": [{"from": "the substrate's own line", "eV": {"r²SCAN": 0.92, "RPBE": 0.86, "PBEsol": 0.86}, "initial-state_part_in_r²SCAN_eV": 1.0, "final-state_part_in_r²SCAN_eV": -0.08}], "in_r²SCAN": {"bader_charge_without_and_with_the_hole_e": [0.57, -0.17], "correction_for_the_hole's_images_already_included_eV": 0.0}}, {"line": "Ta 4f7/2", "atom": "Ta6", "which_is": "surface Ta bonded to 10 Ta, and to Cl and W of the species", "atoms_like_it_with_itself": 1, "bond_lengths_ang": {"Ta": "2.89 to 3.42", "species Cl": [2.66], "species W": [2.7]}, "height_over_the_clean_face's_outermost_heavy_atom_ang": 0.2, "binding_energy_eV": {"r²SCAN": 22.25, "RPBE": 22.2, "PBEsol": 22.2}, "shifts": [{"from": "the substrate's own line", "eV": {"r²SCAN": 0.69, "RPBE": 0.64, "PBEsol": 0.64}, "initial-state_part_in_r²SCAN_eV": 0.74, "final-state_part_in_r²SCAN_eV": -0.05}], "in_r²SCAN": {"bader_charge_without_and_with_the_hole_e": [0.37, -0.4], "correction_for_the_hole's_images_already_included_eV": 0.0}}, {"line": "Ta 4f7/2", "atom": "Ta7", "which_is": "surface Ta bonded to 10 Ta, and to 2 Cl of the species", "atoms_like_it_with_itself": 1, "bond_lengths_ang": {"Ta": "2.75 to 3.33", "species Cl": [2.52, 2.89]}, "height_over_the_clean_face's_outermost_heavy_atom_ang": 0.0, "binding_energy_eV": {"r²SCAN": 22.21, "RPBE": 22.17, "PBEsol": 22.17}, "shifts": [{"from": "the substrate's own line", "eV": {"r²SCAN": 0.64, "RPBE": 0.6, "PBEsol": 0.61}, "initial-state_part_in_r²SCAN_eV": 0.75, "final-state_part_in_r²SCAN_eV": -0.11}], "in_r²SCAN": {"bader_charge_without_and_with_the_hole_e": [0.29, -0.4], "correction_for_the_hole's_images_already_included_eV": 0.0}}, {"line": "Ta 4f7/2", "atom": "Ta8", "which_is": "surface Ta bonded to 10 Ta, and to Cl of the species", "atoms_like_it_with_itself": 8, "bond_lengths_ang": {"Ta": "2.75 to 3.52", "species Cl": [2.52]}, "height_over_the_clean_face's_outermost_heavy_atom_ang": 0.1, "binding_energy_eV": {"r²SCAN": 22.06, "RPBE": 22.02, "PBEsol": 22.03}, "shifts": [{"from": "the substrate's own line", "eV": {"r²SCAN": 0.49, "RPBE": 0.46, "PBEsol": 0.46}, "initial-state_part_in_r²SCAN_eV": 0.58, "final-state_part_in_r²SCAN_eV": -0.09}], "in_r²SCAN": {"bader_charge_without_and_with_the_hole_e": [0.06, -0.63], "range_of_the_like_atoms'_initial-state_shifts_from_this_one_eV": [-0.14, 0.04], "correction_for_the_hole's_images_already_included_eV": 0.0}}], "agreement_of_the_functionals": {"shifts_whose_sign_they_agree_on": 8, "shifts_whose_sign_they_disagree_on": 0, "their_mean_span": "0.21 eV, or 7% of the shifts' mean size"}, "clean_face's_top_atoms'_binding_energies_in_r²SCAN_eV": ["Ta bonded to 10 Ta, 0.0 Å deep: 21.91", "Ta bonded to 14 Ta, 2.2 Å deep: 21.58"], "structure": {"about": "In Å, with z along the outward normal. The atoms with lines are numbered, and the rest of the species and the slab's nearest atoms follow.", "cell_ang": [[11.41, 0.0, 0.0], [-3.803, 10.757, 0.0], [0.0, 0.0, 21.0]], "atoms": ["W1 0.00 0.00 0.00", "Cl2 4.82 -5.50 0.21", "Cl3 1.61 -3.30 0.33", "Cl4 0.01 0.00 2.28", "Ta5 1.86 -1.39 -1.41", "Ta6 -1.85 1.30 -1.48", "Ta7 2.96 -4.23 -1.59", "Ta8 3.70 -6.88 -1.57", "Cl -3.58 0.28 0.26", "Cl 3.66 -0.46 0.28", "Ta 5.82 -4.07 -1.59", "Ta 1.07 1.40 -1.79", "Ta -4.81 1.36 -1.66", "Ta 4.88 -1.51 -1.68", "Ta -3.85 -1.47 -1.55", "Ta 3.90 1.31 -1.54", "Ta -1.04 -1.56 -1.77", "Ta 0.05 -4.16 -1.54", "Ta 2.86 -8.17 -3.91", "Ta 1.93 -5.46 -3.89", "Ta 0.90 -6.77 -1.69", "Ta 3.84 -2.80 -3.87", "Ta 4.77 -5.47 -3.84", "Ta -2.84 -0.07 -3.83", "Ta 0.98 -2.77 -3.82", "Ta 2.88 -0.10 -3.83", "Ta 6.72 -6.81 -1.59", "Ta 0.02 -0.09 -3.92", "Ta -3.80 2.62 -3.91", "Ta 5.77 -8.12 -3.94"]}, "run_times": ["the ground state of a slab in VASP, in PBEsol and then RPBE and then r²SCAN (70 atoms): 2,122 s on 16 vCPUs (Intel Xeon).", "a core hole of a slab in VASP, in PBEsol and then RPBE and then r²SCAN, 8 runs (70 atoms): 2,683 to 4,394 s each on 16 vCPUs (AMD EPYC, Intel Xeon)."]}